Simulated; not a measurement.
{"formula": "YBiO4", "space_group": "I4_1/a", "property": "relaxed structure and formation energy", "method": {"name": "r²SCAN", "program": "dft", "known_error": "On oxides and halides in our tests, it missed measured formation enthalpies by 0.07 eV per atom and volumes by 1% on average. Its competing phases and elements may have used any of our builds. Put on one zero, their energies agreed within 0.13 meV per atom in nine of ten, but about one magnetic run in fifty ended in another state."}, "notes": ["A learned potential took the relaxation's first steps, and DFT finished it. No distortion of lower symmetry was looked for, except any that an order of spins or orbitals brings, so the crystal may be unstable against one.", "The values with spin–orbit coupling rest on a further run, with no atom moved. All the others leave it out. In our tests on four compounds of Pb, formation energies lay 0.12 eV per atom below measured enthalpies on average without the coupling, and 0.03 below with it.", "The hull is built from a list of measured and predicted phases of these elements, in the same method. Most of those were relaxed by a learned potential and then loosely by DFT, which in a few left the potential's cell as it was.", "In our tests the cohesive energies of 22 transition metals missed by 0.4 eV per atom on average, and a compound carries its elements' errors in proportion.", "Without spin–orbit coupling, which lowers free atoms of Tl, Pb, Bi and Po, the cohesive energy is too high.", "The formation energy is relative to hcp Y (ferromagnetic in r²SCAN, unlike the real metal; the moments lower that metal by about 40 meV per Y atom), rhombohedral Bi and O₂ molecules.", "The gap in r²SCAN is typically 20 to 30% too narrow, by our tests."], "caution": "Some of these results are doubtful; see the notes after them.", "values": {"formation_energy_eV_per_atom": -2.2, "energy_above_hull_meV_per_atom": 8, "cohesive_energy_eV_per_atom": 5.16, "band_gap_eV": 1.43, "gap_is_direct": false, "least_direct_gap_eV": 1.5, "density_g_per_cm3": 7.59, "volume_Å3_per_atom": 13.2, "magnetic_order": "none", "formation_energy_with_spin_orbit_eV_per_atom": -2.128, "band_gap_with_spin_orbit_eV": 1.46, "least_direct_gap_with_spin_orbit_eV": 1.53, "dimensions_of_bonding": 3, "is_polar": false, "nearest_neighbours_Å": {"Bi–O": 2.03, "Y–O": 2.32}, "neighbours": {"Y": "8 O (4 at 2.32 and 4 at 2.41 Å)", "Bi": "8 O (4 at 2.03 and 4 at 2.72 Å) [BiO₄ tetrahedron, angles 106 to 117°]", "O": "2 Bi at 2.03 and 2.72 Å and 2 Y at 2.32 and 2.41 Å"}, "shortest_distances_of_other_pairs_Å": {"Y–Bi": 3.77, "Y–Y": 3.86, "Bi–Bi": 3.86}, "lowest_mixture_of_other_formulas": [{"formula": "Y3BiO7", "space_group": "P-1", "share_of_atoms": 0.611, "formation_energy_eV_per_atom": -2.997, "structure_is_by_analogy": true}, {"formula": "BiO2", "space_group": "C2/c", "share_of_atoms": 0.333, "formation_energy_eV_per_atom": -1.1, "structure_is_from": "the Materials Project"}, {"formula": "O2", "space_group": "C2/m", "share_of_atoms": 0.056, "formation_energy_eV_per_atom": -0.028, "structure_is_from": "the Materials Project"}], "energy_above_that_mixture_meV_per_atom": 0}, "structure": {"origin_choice": 2, "cell": {"a": 5.327, "c": 11.164}, "sites": [["Y", "4a", 0, 0.25, 0.125], ["Bi", "4b", 0, 0.25, 0.625], ["O", "16f", 0.1994, 0.0063, 0.2799]], "relaxed_in": "r²SCAN", "before_relaxation": {"source": "a calculated one from the Alexandria database", "space_group": "I4_1/a", "origin_choice": 2, "cell": {"a": 5.391, "c": 11.275}, "sites": [["Y", "4a", 0, 0.25, 0.125], ["Bi", "4b", 0, 0.25, 0.625], ["O", "16f", 0.2049, 0.0058, 0.2776]]}}, "notes_on_the_results": {"notes": ["In a separate calculation of its elastic constants at 0 K, a strain lowered the structure's energy, so it came out mechanically unstable. These values are for it undistorted.", "Through its 8 O, Y shares edges with 4 Y and 8 Bi. Through its 8 O, Bi shares edges with 8 Y and 4 Bi.", "The crystal lies 8 meV per atom above another structure of this formula, one built by analogy with a form of YTaO₄, in space group P2/c. That structure has a formation energy of −2.207 eV per atom and 13.1 Å³ per atom, and is listed with 12 atoms in its primitive cell. On its own mesh of k-points, that structure's gap is 1.2 eV in r²SCAN.", "No moments survive from a start with parallel spins.", "The band gap is indirect, from the zone-boundary point k = (0, 0, 1) to Γ. The least direct gap lies at Γ. Here k is in the reciprocal axes of the conventional cell."]}, "run_times": {"relaxation_and_ground_state": ["The learned potential PET-MAD, first guess at the structure, which DFT may not use (12 atoms): 17 s on 4 vCPUs (AMD EPYC).", "r²SCAN single point, 3 runs (12 atoms): from 8 s (36 k-points) to 14 s (245 k-points) on 4 vCPUs (AMD EPYC), summing to 34 s.", "r²SCAN relaxation (12 atoms, 75 k-points, 5 steps): 13 s on 4 vCPUs (AMD EPYC).", "r²SCAN single point with band energies, 2 runs (12 atoms, 75 k-points): 7 s (bands at 6 k-points) and 26 s (bands at 81 k-points) on 4 vCPUs (AMD EPYC).", "r²SCAN+SOC single point with band energies (12 atoms, 36 k-points, bands at 10 k-points): 12 s on 4 vCPUs (AMD EPYC).", "Together these used 7.3 vCPU-minutes."]}}